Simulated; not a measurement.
{"formula": "GeAs2", "space_group": "Pbam", "property": "one free layer's structure and bands, and the energy to peel it off the crystal", "method": {"name": "r²SCAN+rVV10, with HSE06 for the gap that is marked so", "program": "dft", "known_error": "In our tests its exfoliation energies lay within the wide scatter of measurements for three crystals and 35% under the one measurement for a fourth, the gaps of 11 monolayers were on average a fifth narrower than tunnelling spectra give on a substrate (which itself narrows them), and the ionisation energies of three dichalcogenides were within 0.15 eV of the usual values on a substrate, so that with the narrow gaps their affinities came out 0.4 to 0.6 eV too large, while wide-gap BN's ionisation energy was 1.5 eV too small. Those tests were all without HSE06."}, "notes": ["X lies along the layer's a, and Y along its b.", "The layer's values leave out spin–orbit coupling.", "The layer was relaxed with about 14 Å of vacuum between its images, keeping its symmetry, and wasn't tested for distortions or unstable vibrations. Its cell is converged to about 0.3% by its stress, with any steps made between relaxations in fixed cells.", "The space group and the ground state are the bulk crystal's, as are the sizes of the errors in the later notes, though their warnings about the method hold for the layer too."], "caution": "Some of these results are doubtful; see the notes after them.", "structure": {"free_layer": {"layer_group_in_its_standard_setting": "pm2_1b", "cell": {"a": 3.702, "b": 10.525, "gamma": 90.0}, "columns": ["element", "x", "y", "height_Å"], "atoms": [["Ge", 0.0, 0.0709, -1.505], ["Ge", 0.5, 0.7877, -0.349], ["Ge", 0.5, 0.2877, 0.349], ["Ge", 0.0, 0.5709, 1.505], ["As", 0.0, 0.2555, -2.999], ["As", 0.5, 0.9374, -2.219], ["As", 0.5, 0.3781, -1.97], ["As", 0.0, 0.6432, -0.805], ["As", 0.0, 0.1432, 0.805], ["As", 0.5, 0.8781, 1.97], ["As", 0.5, 0.4374, 2.219], ["As", 0.0, 0.7555, 2.999]], "relaxed_in": "r²SCAN+rVV10"}, "bulk_crystal": {"cell": {"a": 10.318, "b": 14.992, "c": 3.724}, "sites": [["Ge", "4g", 0.0835, 0.141, 0], ["Ge", "4h", 0.1993, 0.7672, 0.5], ["As", "4g", 0.1528, 0.2957, 0], ["As", "4g", 0.226, 0.5423, 0], ["As", "4h", 0.0576, 0.8985, 0.5], ["As", "4h", 0.1029, 0.6132, 0.5]], "relaxed_in": "r²SCAN+rVV10", "starting_structure": "a calculated one from the Materials Project"}}, "values": {"exfoliation_energy_meV_per_Å2": 21.5, "exfoliation_energy_meV_per_atom": 69, "layer_band_gap_eV": 1.53, "layer_gap_is_direct": null, "layer_least_direct_gap_eV": 1.54, "layer_least_direct_gap_at": "a point 0.8 of the way from Γ to Y", "layer_band_gap_hse06_eV": 1.87, "layer_ionisation_energy_eV": 5.42, "layer_electron_affinity_eV": 3.89, "layer_magnetic_order": "none", "layer_thickness_between_outermost_nuclei_Å": 6.0, "layer_strain_when_freed_percent": {"least": -0.6, "greatest": 2.0}, "layer_spacing_in_the_crystal_Å": 7.5, "shortest_contact_between_layers_Å": 3.27}, "ground_state": {"method": "r²SCAN+rVV10", "program": "dft", "energy_above_hull_meV_per_atom": 0, "magnetic_order": "none"}, "notes_on_the_results": {"notes": ["The layer's gap comes out indirect, with its valence top at a point 0.9 of the way from Γ to Y and its conduction bottom at a point 0.7 of the way from Γ to Y, but by under 0.1 eV, too little for the method to settle.", "In HSE06, by the DFT code, at the same positions and without spin–orbit coupling, the layer's gap is 1.87 eV, direct or nearly so. The crystal's gap in HSE06 is 1.26 eV.", "The shortest contact between the crystal's layers is As–As, which may be partly a chemical bond, unlike those in the van der Waals crystals of our tests.", "The remaining notes are on the crystal's structure and ground state.", "At its size, the gap in r²SCAN+rVV10 is typically 20 to 40% too narrow, by our tests, and can be under half the real one."]}, "run_times": {"this_property": ["r²SCAN+rVV10 single point, 12 runs (24 atoms, 81 k-points): 12 to 34 s each on 16 vCPUs (AMD EPYC), summing to 4.5 min.", "r²SCAN+rVV10 single point, 2 runs (12 atoms, cell with vacuum): 25 s (18 k-points) and 31 s (27 k-points) on 4 vCPUs (AMD EPYC).", "r²SCAN+rVV10 relaxation in a fixed cell, 4 runs (12 atoms, 27 k-points, cell with vacuum): from 16 s (5 steps) to 19 s (6 steps) on 16 vCPUs (AMD EPYC), summing to 71 s.", "r²SCAN+rVV10 single point with band energies, 3 runs (12 atoms, 18 k-points, cell with vacuum): from 19 s (bands at 26 k-points) to 30 s (bands at 58 k-points) on 16 vCPUs (AMD EPYC), summing to 72 s.", "HSE06 single point with band energies, 2 runs: 71 s (12 atoms, 18 k-points, bands at 4 k-points) and 73 s (24 atoms, 32 k-points, bands at 3 k-points) on 32 vCPUs.", "Together these used 3.2 vCPU-hours."]}}